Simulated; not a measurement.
{"material": "A free film of polar orthorhombic (Pca2₁) Hf0.5Zr0.5O2 with (110) faces, 8 layers of cations thick, at its crystal's own lattice, with 3 × (HF taken up) on each face of the cell", "series": ["A free film of polar orthorhombic (Pca2₁) Hf0.5Zr0.5O2 with (110) faces, 8 layers of cations thick, at its crystal's own lattice, with both faces ended alike. What changes is the ending.", "A free film of a compound in the phase polar orthorhombic (Pca2₁) with (110) faces, 8 layers of cations thick, at its crystal's own lattice, with 3 × (HF taken up) on each face of the cell. What changes is the compound.", "A free film of Hf0.5Zr0.5O2 with faces that come from the fluorite cube's {110}, 8 layers of cations thick, at its crystal's own lattice, with 3 × (HF taken up) on each face of the cell. What changes is the phase and its face.", "A free film of polar orthorhombic (Pca2₁) Hf0.5Zr0.5O2 with (110) faces, 8 layers of cations thick, at its crystal's own lattice, with n × (HF taken up) on each face of the cell. What changes is the number n."], "method": "Plane-wave PAW DFT in VASP 6.6.1, with static nuclei and a 600 eV cutoff, on a neutral periodic film of Zr8Hf8O32F6H6 with 14 Å of vacuum and a dipole correction. It was cut from the crystal's r²SCAN+rVV10 structure (indexed on a cell of 5.249, 5.038 and 5.061 Å at 90.0°, 90.0° and 90.0°), with a face of 5.061 × 7.274 Å at 90.0°. Hf and Zr fill alternate planes, which cross the film. Energies are on a 2×1 k-mesh that is shifted off Γ. Levels are on a 2×2 one with Γ, which can miss a band's edge, and so are HSE06's energies, as differences from r²SCAN+rVV10's. One-shot HSE06 is HSE06's energy and levels on r²SCAN+rVV10's orbitals, without self-consistency. There is no vibrational energy, substrate or electrode. The learned potential PET-MAD, with an electrostatic term of ours, relaxed 553 arrangements of a face on 1 cut of the crystal, with the inside held, and then 45 whole films. With its steps, r²SCAN+rVV10 relaxed 3 structures, and this is the lowest that keeps the phase. The others ended +0.05 and +0.10 eV from it. No larger cell was searched, and no other phase unless the film fell into it. Every atom was free, with no symmetry. The other functionals' values are single points on that structure and on its crystal's. By our own marks, a film keeps its phase if at most a twentieth of its middle layers' bonds break, as few are new, and as vectors they lie within 0.35 Å of the crystal's on average. A bond that moves by over 1.2 Å counts as broken.", "known_errors": ["We have no measured energy for this sort of ending.", "The crystals' ionisation energies in HSE06, one-shot or self-consistent, against 9 from photoemission on oxides and GaN: 7% off on average (our mark is 10%), and 3 are too large in size; the changes between them are 71% off (mark 50%), and 24 of 27 go the right way. This missed our marks.", "A search with twice the effort, from another seed, found a lower form, by over 0.02 J/m², in 3 of 34 films with an ending or moved ions that keep their phase. The largest gain was 0.09 J/m², or 8% of their mean surface energy.", "The records give the forms so found, but a film with no such start may have missed as much.", "With hydrogen on the faces, the levels depend on which of several nearly tied arrangements is lowest. In 33 of our first 94 watered films with several forms, those within 0.1 eV of each other differed by over 0.5 eV in the vacuum's step, and by up to 1.9 eV, or 30% of an ionisation energy.", "In PBEsol, Quantum ESPRESSO's energies for each area differ from VASP's by 1.1% on average, in 82 of our bare films.", "On average over the 306 of our bare Hf0.5Zr0.5O2 films that had both, one-shot HSE06 differs from self-consistent HSE06 by 0.2% in the energy for each area, +0.05 eV (+0.6%) in the ionisation energy and +0.13 eV (+2.4%) in the gap."], "thickness_at_the_crystal's_density_nm": 1.45, "r²SCAN+rVV10_phase": "Of the 78 bonds that its middle has as cut, it has broken 0, and it has made 0 new. As vectors they lie 0.06 Å from the crystal's. The coordination there is 6.7. So it keeps its phase.", "energies": {"about": "The film's energy over that of its crystal and the gases, for the area of its two faces, so it's their mean. The cell takes up 6 HF, as free molecules at 0 K.", "surface_energy_J_per_m2": {"r²SCAN+rVV10": -0.967, "r²SCAN": -1.071, "PBEsol": -0.984, "LDA": -1.2, "one-shot HSE06": -0.965}, "the_compound's_usual_phase": "monoclinic (P2₁/c)", "the_film's_energy_over_that_phase's_crystal_and_the_gases_meV_per_cation": {"r²SCAN+rVV10": -238.3, "r²SCAN": -252.2, "PBEsol": -226.7, "LDA": -300.7, "one-shot HSE06": -210.3}, "its_own_crystal's_part_of_that_meV_per_cation": {"r²SCAN+rVV10": 39.3, "r²SCAN": 55.3, "PBEsol": 55.8, "LDA": 43.9, "one-shot HSE06": 66.7}, "coverage": "8.15 × (HF taken up) per nm²", "energy_of_the_change_from_the_bare_film_eV": {"for": "each (HF taken up)", "r²SCAN+rVV10": -2.244, "r²SCAN": -2.139, "PBEsol": -1.972, "LDA": -2.285, "one-shot HSE06": -1.958, "methods_agree_on_the_sign": "yes"}}, "r²SCAN+rVV10_stress": {"about": "The film's stress beyond its crystal's, as the mean of its two faces. It's positive where a face would shrink, and x is along the cell's first axis.", "surface_stress_N_per_m": {"xx": -0.31, "yy": -0.3, "xy": -0.01}}, "r²SCAN+rVV10_polarisation": {"cations'_mean_shift_against_the_anions_along_x_y_and_the_normal_A": {"in_the_crystal": [-0.289, 0.0, 0.0], "in_the_film's_middle": [-0.274, 0.0, 0.0]}, "about_that_shift": "The film's is the crystal's, plus the mean change in each middle cation's offset from the centre of the 8 anions that are its nearest in the unstrained crystal.", "that_shift_in_the_middle_along_the_crystal's_as_percent_of_it": 95}, "levels_eV": {"the_top's_vacuum_over_the_bottom's": {"r²SCAN+rVV10": 0.0, "r²SCAN": 0.0, "PBEsol": 0.01, "LDA": 0.01}, "about_the_edges": "Against the vacuum beside each face. The film's own edges are its last filled and first empty levels, wherever in the film they lie. The crystal's edges are those of the bulk, placed by the mean potential at the middle layers' cations, so they leave out surface states and confinement.", "the_film's_own_edges": {"r²SCAN+rVV10": {"top": {"ionisation_energy": 7.92, "electron_affinity": 3.22}, "bottom": {"ionisation_energy": 7.92, "electron_affinity": 3.22}, "gap": 4.71}, "one-shot HSE06": {"top": {"ionisation_energy": 8.68, "electron_affinity": 2.73}, "bottom": {"ionisation_energy": 8.68, "electron_affinity": 2.73}, "gap": 5.94}}, "the_crystal's_edges": {"r²SCAN+rVV10": {"top": {"ionisation_energy": 7.91, "electron_affinity": 3.32}, "bottom": {"ionisation_energy": 7.91, "electron_affinity": 3.32}, "gap": 4.58}, "one-shot HSE06": {"top": {"ionisation_energy": 8.66, "electron_affinity": 2.83}, "bottom": {"ionisation_energy": 8.66, "electron_affinity": 2.83}, "gap": 5.83}}, "change_in_the_crystal's_ionisation_energy_from_the_bare_film_as_the_faces'_mean": {"r²SCAN+rVV10": 1.75, "one-shot HSE06": 1.75, "methods_agree_on_the_sign": "yes"}}, "r²SCAN+rVV10_structure": {"about": "Coordinations are Hoppe's effective ones, with their weighted bond lengths. An anion's charge is Bader's, with its hydrogens'. A face's anions are those down to 1.2 Å under its outer layer of cations.", "space_group_within_0.05_A": "P2_1", "its_cut_leaves_two_like_faces": true, "the_crystal": {"coordination": 6.8, "bond_A": 2.139, "bader_charge_e": 2.67, "anions": ["4 O on 3 cations at 2.11 Å, -1.33 e", "4 O on 4 cations at 2.18 Å, -1.34 e"]}, "layers_of_cations_from_the_top": {"coordination": [6.5, 6.5, 6.7, 6.7, 6.7, 6.7, 6.5, 6.5], "bond_A": [2.107, 2.124, 2.138, 2.136, 2.136, 2.138, 2.125, 2.107], "bader_charge_e": [2.72, 2.68, 2.68, 2.67, 2.67, 2.68, 2.68, 2.72]}, "spacings_between_them_A": [1.625, 2.023, 1.612, 2.034, 1.612, 2.024, 1.624], "their_changes_from_the_crystal's_percent": [3.1, -1.7, 2.3, -1.2, 2.3, -1.7, 3.0], "each_face's_anions_and_any_foreign_ones_inside": {"top": ["2 F on 1 cation at 1.97 Å, -0.73 e", "1 F on 2 cations at 2.17 Å, -0.78 e", "3 O on 3 cations at 2.09 Å, -1.31 e", "1 OH on 3 cations at 2.27 Å, -0.67 e", "1 OH2 on 1 cation at 2.24 Å, +0.05 e"], "bottom": ["2 F on 1 cation at 1.97 Å, -0.73 e", "1 F on 2 cations at 2.17 Å, -0.78 e", "3 O on 3 cations at 2.09 Å, -1.31 e", "1 OH on 3 cations at 2.27 Å, -0.67 e", "1 OH2 on 1 cation at 2.24 Å, +0.05 e"]}, "cell_A": [[5.061, 0.0, 0.0], [0.0, 7.274, 0.0], [0.0, 0.0, 30.6]], "fractional_positions": {"H": "0.5443 0.9746 0.7718; 0.2974 0.8488 0.7611; 0.3779 0.5121 0.7426; 0.8773 0.7425 0.2573; 0.7957 0.4063 0.2388; 0.0419 0.2799 0.2282", "O": "0.4934 0.8504 0.7630; 0.4906 0.5220 0.7173; 0.9787 0.5129 0.7034; 0.6324 0.0156 0.6851; 0.1160 0.8123 0.6717; 0.5071 0.3129 0.6469; 0.6010 0.6899 0.6438; 0.0107 0.2764 0.6417; 0.1007 0.6081 0.5954; 0.5058 0.0109 0.5954; 0.0059 0.9857 0.5906; 0.6106 0.4926 0.5672; 0.1132 0.2838 0.5516; 0.5015 0.7870 0.5280; 0.6091 0.1654 0.5238; 0.0014 0.7653 0.5232; 0.5014 0.4894 0.4766; 0.1090 0.0894 0.4761; 0.0013 0.4677 0.4718; 0.6131 0.9709 0.4482; 0.1099 0.7622 0.4326; 0.5054 0.2690 0.4092; 0.0051 0.2437 0.4045; 0.6001 0.6466 0.4045; 0.5100 0.9783 0.3582; 0.1003 0.5646 0.3561; 0.0063 0.9417 0.3530; 0.6153 0.4423 0.3281; 0.1316 0.2390 0.3148; 0.4779 0.7417 0.2964; 0.9897 0.7325 0.2827; 0.9918 0.4043 0.2369", "F": "0.6662 0.2163 0.7620; 0.9955 0.8207 0.7588; 0.1270 0.1500 0.7137; 0.6255 0.1049 0.2861; 0.4940 0.4341 0.2410; 0.1619 0.0382 0.2380", "Zr": "0.7609 0.7630 0.7084; 0.2669 0.0485 0.6498; 0.7564 0.2454 0.5876; 0.2510 0.5316 0.5311; 0.7508 0.7230 0.4687; 0.2559 0.0093 0.4123; 0.7661 0.2060 0.3501; 0.2600 0.4914 0.2915", "Hf": "0.7578 0.2808 0.7018; 0.2475 0.5381 0.6541; 0.7501 0.7595 0.5841; 0.2518 0.0157 0.5352; 0.7514 0.2390 0.4647; 0.2497 0.4952 0.4158; 0.7466 0.7165 0.3457; 0.2568 0.9737 0.2981"}}, "run_times": ["a crystal's r²SCAN+rVV10 relaxation in VASP, with steps from PET-MAD, 2 runs (12 atoms): 219 to 255 s each on 16 vCPUs (AMD EPYC).", "a search of the faces with the learned potential PET-MAD, 5 runs (48 to 60 atoms): 135 to 492 s each on 16 vCPUs (AMD EPYC, Intel Xeon).", "a film's r²SCAN+rVV10 relaxation in VASP, with steps from PET-MAD, 4 runs (48 to 60 atoms): 415 to 806 s each on 16 vCPUs (AMD EPYC, Intel Xeon).", "relaxations with the learned potential PET-MAD, 4 runs (48 to 60 atoms): 49 to 72 s each on 8 vCPUs (AMD EPYC, Intel Xeon).", "a film's single points in VASP, in r²SCAN+rVV10, r²SCAN, PBEsol and the LDA, with Bader's charges by critic2, 2 runs (48 to 60 atoms): 600 to 1,094 s each on 16 vCPUs (AMD EPYC).", "a film's one-shot HSE06 single point in VASP, after one in r²SCAN+rVV10, 2 runs (48 to 60 atoms): 728 to 915 s each on 16 vCPUs (AMD EPYC).", "a crystal's single points in VASP, in r²SCAN+rVV10, r²SCAN, PBEsol and the LDA, with Bader's charges by critic2 (12 atoms): 133 s on 8 vCPUs (AMD EPYC).", "a crystal's one-shot HSE06 single point in VASP, after one in r²SCAN+rVV10, 3 runs (12 atoms): 177 to 210 s each on 8 vCPUs (AMD EPYC).", "a crystal's single points in VASP, in r²SCAN+rVV10, r²SCAN, PBEsol and the LDA, with Bader's charges by critic2, 2 runs (12 atoms): 215 to 322 s each on 16 vCPUs (AMD EPYC).", "a film's HSE06 single point in VASP, after one in r²SCAN+rVV10 (48 atoms): 4,729 s on 32 vCPUs (AMD EPYC).", "a crystal's HSE06 single point in VASP, after one in r²SCAN+rVV10 (12 atoms): 884 s on 32 vCPUs (AMD EPYC).", "a molecule's r²SCAN+rVV10 relaxation in VASP, and its single points in the other functionals (2 atoms): 496 s on 16 vCPUs (AMD EPYC)."]}